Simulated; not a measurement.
{"reaction": "TaH5 + NH3 → TaH4(NH2) + H2", "what": "Exchange of H in tantalum pentahydride with NH3, in the gas", "ligands": {"NH2": "amido"}, "about": "Each species is calculated as one uncharged molecule in vacuum, in its lowest form found, whatever its form in a real solid, liquid or vapour. Molecules are chosen to fill series, and some have never been made.", "series": ["Exchange of X in TaX5 with NH3, in the gas", "Exchange of H in TaH5 with a co-reactant, in the gas"], "method": {"program": "The DFT code, in Gaussian basis sets, with all electrons and scalar relativity (X2C).", "structures": "Shapes, conformers and spins were searched with the learned potential OrbMol-v2. The lowest few of each spin were then relaxed in PBE0-D3(BJ), which also gave the harmonic vibrations. That used x2c-TZVPPall on C and H, and the energies' basis on other atoms.", "energies": "Single points on those structures, each with a search for lower electronic states, in x2c-TZVPPall (quadruple zeta from K on) with added diffuse functions, and with no counterpoise correction. Open shells are unrestricted, and so is a singlet where that lowers it. Each species has the spin that is lowest in ωB97M-V, which is the main method. ωB97M(2) is a double hybrid.", "CCSD(T)": "On restricted Hartree–Fock orbitals, in x2c-TZVPPall, plus MP2's change on going to x2c-QZVPPall with added diffuse functions. Hf to Hg instead have cc-pwCVTZ-PP and cc-pwCVQZ-PP, with core potentials. The valence is correlated, with any shells just under it, and the rest is frozen. It isn't extrapolated to a complete basis.", "thermal_terms": "An ideal gas at 1 bar, of rigid rotors with PBE0-D3(BJ)'s unscaled harmonic vibrations. The entropy of modes under about 100 cm⁻¹ is damped by Grimme's formula. Only one conformer counts, so entropies and free energies of floppy molecules are rough. All the methods share these terms, and the spin–orbit shift.", "charges_and_bond_orders": "Intrinsic charges and spin populations come from the DFT code's own form of intrinsic atomic orbitals, and bond orders are Wiberg–Mayer indices in similar orbitals.", "spin_orbit_coupling": "Its shift is that of self-consistent two-component PBE0, in a triple-zeta basis with spin–orbit core potentials on heavy atoms. A light degenerate radical has its first-order lowering instead, and a free F, Cl or Br atom has its hydride's shift plus that lowering (an atom's from the DFT code's built-in PBE atom)."}, "check_against_measurements": "This reaction counts as unchecked, as the check had too few cases like it. On 30 measured exchange enthalpies (nearly all the mean, per ligand, of replacing all of a centre's halides, methyls or hydrides with HF or water), ωB97M-V is off by a mean of 5 kJ/mol (11%), and passes the marks that were set beforehand.", "check_of_the_search": "Of 139 random reactions that were searched again, with 2.5 times the effort and other random starts, 0 of 263 species and 2 of 32 saddles came out over 4 kJ/mol lower. The largest fall in a barrier was 41 kJ/mol (13%). The reaction enthalpies moved by a mean of 0.1 kJ/mol (0.04%). That leaves out 1 whose repeat hadn't ended.", "products_less_reactants": {"enthalpy_at_298_K_kJ_per_mol": {"ωB97M-V": -138.6, "PBE0-D3(BJ)": -141.4, "r²SCAN-D4": -150.8, "ωB97M(2)": -148.4, "CCSD(T)": -150.3}, "agreement": "The 5 values agree on its sign. They span 12 kJ/mol, or 9% of ωB97M-V's.", "its_parts_kJ_per_mol": {"ωB97M-V electronic energy": -129.6, "spin–orbit shift": 1.1, "PBE0-D3(BJ) zero-point energy": -10.8, "heating to 298 K": 0.6}, "PBE0-D3(BJ)_entropy_at_298_K_J_per_mol_K": -25, "ωB97M-V_Gibbs_energy_at_1_bar_kJ_per_mol": {"298 K": -131, "500 K": -127, "700 K": -124}, "D3(BJ)_dispersion's_part_of_PBE0's_value_kJ_per_mol": -2.9}, "barrier": {"path": "One step, in the reactant's spin, in which one molecule of the co-reactant binds to the centre, and passes a hydrogen to the leaving ligand's donor atom. No other mechanism was searched, and one may be faster. Any complex of the two reactants isn't calculated here. Where a Lewis acid meets a base such as NH3 or H2O, the barrier from their complex can be higher by 100 kJ/mol or more.", "search": "It's the lowest found in 16 tries with the learned potential OrbMol-v2, refined in ωB97M-V. It was followed downhill to both sides in ωB97M-V too.", "check_against_measurements": "This kind of step is unchecked, as the check had no such case. A check on 9 measured activation energies (of β-hydride elimination from alkyls of B, Al and Ga, and of the decay of SiH4, Si2H6 and GeH4) missed its marks, as only 5 gave a saddle in PBE0. With ωB97M-V added for such saddles, 9 of the same cases give one, and ωB97M-V is off by a mean of 10 kJ/mol (6.3%), and most on Si2H6, whose saddle lies under its products. Its changes between like molecules are 83% off, and too few are clear for a verdict.", "notes": ["PBE0-D3(BJ) gave no saddle here that could be followed down to both sides, so for this barrier the structures and vibrations of the saddle and the reactants are ωB97M-V's.", "The saddle lies below the separate reactants, which first bind to each other."], "from_the_separate_reactants_to_the_saddle_without_tunnelling": {"enthalpy_at_298_K_kJ_per_mol": {"ωB97M-V": -31.2, "PBE0-D3(BJ)": -48.9, "r²SCAN-D4": -52.9, "ωB97M(2)": -40.6, "CCSD(T)": -36.6}, "agreement": "The 5 values agree on its sign. They span 22 kJ/mol, or 69% of ωB97M-V's.", "its_parts_kJ_per_mol": {"ωB97M-V electronic energy": -29.0, "spin–orbit shift": 1.7, "ωB97M-V zero-point energy": 3.2, "heating to 298 K": -7.3}, "ωB97M-V_entropy_at_298_K_J_per_mol_K": -143, "ωB97M-V_Gibbs_energy_at_1_bar_kJ_per_mol": {"298 K": 11, "500 K": 40, "700 K": 69}, "D3(BJ)_dispersion's_part_of_PBE0's_value_kJ_per_mol": -6.6}, "saddle_in_ωB97M-V_with_PBE0's_charges_and_orders": {"imaginary_wavenumber_cm⁻¹": 1385, "breaking": [{"bond": "N–H", "length_Å": 1.283, "order": 0.44}, {"bond": "Ta–H", "length_Å": 1.861, "order": 0.49}], "forming": [{"bond": "H–H", "length_Å": 1.106, "order": 0.32}, {"bond": "Ta–N", "length_Å": 2.122, "order": 0.68}], "moving_hydrogen's_intrinsic_charge_e": 0.23, "centre's_intrinsic_charge_e": 0.97, "atoms_Å": "Ta 0.000 0.000 0.000; H 0.582 1.506 0.710; H -1.324 -0.112 -1.105; H -1.333 0.971 0.527; H -1.350 -1.116 0.627; H 0.688 0.058 -1.627; N 0.801 -1.516 1.249; H -0.480 -1.444 1.226; H 0.925 -2.509 1.111; H 1.340 -1.205 2.048"}}, "rates": {"method": "Transition-state theory for this one path, with no tunnelling or recrossing, for a free precursor molecule in 100 Pa of the co-reactant. It's capped where the step or its reverse would outrun the collisions of hard spheres 5 Å across. Where the two bind by over about 90 kJ/mol, most of the precursor can be held as their complex, and reacts more slowly than this. It's the forward rate alone, in the high-pressure limit, so a small molecule at a reactor's pressure can be far slower, and a surface far faster. The rates aren't checked against measurements, and an error of 10 kJ/mol changes one 8-fold at 300 °C. The methods share their entropies, whose error can be tenfold too, and isn't in the spread.", "200 °C": {"log10_of_the_rate_per_s": {"ωB97M-V": 6.0, "PBE0-D3(BJ)": 7.0, "r²SCAN-D4": 7.0, "ωB97M(2)": 7.0, "CCSD(T)": 6.6}, "spread_across_methods_in_powers_of_ten": 1.0, "at the cap that the reactants' meeting sets": ["PBE0-D3(BJ)", "r²SCAN-D4", "ωB97M(2)"], "in_ωB97M-V": {"set_by": "the saddle", "ΔH_kJ_per_mol": -32, "log10_of_the_prefactor_of_exp(−ΔH/RT)_per_s": 2.5}}, "300 °C": {"log10_of_the_rate_per_s": {"ωB97M-V": 5.5, "PBE0-D3(BJ)": 6.9, "r²SCAN-D4": 6.9, "ωB97M(2)": 6.3, "CCSD(T)": 5.9}, "spread_across_methods_in_powers_of_ten": 1.5, "at the cap that the reactants' meeting sets": ["PBE0-D3(BJ)", "r²SCAN-D4"], "in_ωB97M-V": {"set_by": "the saddle", "ΔH_kJ_per_mol": -31, "log10_of_the_prefactor_of_exp(−ΔH/RT)_per_s": 2.6}}, "400 °C": {"log10_of_the_rate_per_s": {"ωB97M-V": 5.1, "PBE0-D3(BJ)": 6.5, "r²SCAN-D4": 6.8, "ωB97M(2)": 5.8, "CCSD(T)": 5.5}, "spread_across_methods_in_powers_of_ten": 1.7, "in_ωB97M-V": {"set_by": "the saddle", "ΔH_kJ_per_mol": -31, "log10_of_the_prefactor_of_exp(−ΔH/RT)_per_s": 2.7}}}, "species": [{"species": "TaH5", "name": "tantalum pentahydride", "formula": "H5Ta", "spin": "singlet", "starts_relaxed": {"by the learned potential": 16, "by DFT, until clearly higher": 3}, "in_PBE0-D3(BJ)": {"bonds_to_the_centre": [{"ligand": "H", "count": 4, "distances_Å": {"Ta–H": 1.743}, "bond_order": 0.9, "relaxed_force_constant_N_per_m": 184, "ligand's_intrinsic_charge_e": -0.21}, {"ligand": "H", "count": 1, "distances_Å": {"Ta–H": 1.78}, "bond_order": 0.91, "relaxed_force_constant_N_per_m": 198, "ligand's_intrinsic_charge_e": -0.31}], "angles_degrees": {"H–Ta–H": [77, 118, 124]}, "centre's_charge_e": {"intrinsic": 1.16, "Bader": 2.18}, "dipole_moment_D": 1.72, "highest_filled_level_eV": -8.74, "orbital_gap_eV": 5.83, "zero_point_energy_kJ_per_mol": 83.4, "entropy_at_298_K_J_per_mol_K": 261, "strongest_harmonic_infrared_bands_[cm⁻¹,km/mol]": [[214, 36], [751, 116], [1840, 374], [1911, 633], [1960, 53]], "atoms_Å": "Ta 0.000 0.000 0.000; H 1.300 0.725 0.906; H -0.480 0.501 -1.599; H -0.580 1.622 0.271; H -0.894 -1.341 0.756; H 1.399 -0.394 -0.963"}}, {"species": "NH3", "name": "ammonia", "formula": "H3N", "smiles": "N", "spin": "singlet"}, {"species": "TaH4(NH2)", "name": "amidotetrahydridotantalum", "formula": "H6NTa", "spin": "singlet", "starts_relaxed": {"by the learned potential": 24, "by DFT, until clearly higher": 5}, "in_PBE0-D3(BJ)": {"bonds_to_the_centre": [{"ligand": "H", "count": 1, "distances_Å": {"Ta–H": 1.79}, "bond_order": 0.89, "relaxed_force_constant_N_per_m": 194, "ligand's_intrinsic_charge_e": -0.31}, {"ligand": "H", "count": 2, "distances_Å": {"Ta–H": 1.749}, "bond_order": 0.86, "relaxed_force_constant_N_per_m": 203, "ligand's_intrinsic_charge_e": -0.22}, {"ligand": "H", "count": 1, "distances_Å": {"Ta–H": 1.725}, "bond_order": 0.87, "relaxed_force_constant_N_per_m": 214, "ligand's_intrinsic_charge_e": -0.15}, {"ligand": "NH2", "count": 1, "distances_Å": {"Ta–N": 1.925}, "bond_order": 1.29, "relaxed_force_constant_N_per_m": 422, "ligand's_intrinsic_charge_e": -0.2}], "angles_degrees": {"H–Ta–H": [64, 107, 122, 128], "H–Ta–N": [98, 118, 120]}, "centre's_charge_e": {"intrinsic": 1.1, "Bader": 2.2}, "dipole_moment_D": 3.22, "highest_filled_level_eV": -7.49, "orbital_gap_eV": 5.51, "zero_point_energy_kJ_per_mol": 136.8, "entropy_at_298_K_J_per_mol_K": 298, "strongest_harmonic_infrared_bands_[cm⁻¹,km/mol]": [[543, 190], [814, 117], [1817, 336], [1872, 417], [1935, 178]], "atoms_Å": "Ta 0.000 0.000 0.000; H -1.401 -0.832 -0.740; H 1.258 0.080 -1.213; H 0.476 1.587 -0.479; H -0.625 1.307 0.981; N 0.986 -0.930 1.367; H 0.786 -1.860 1.712; H 1.791 -0.547 1.847"}}, {"species": "H2", "name": "hydrogen", "formula": "H2", "smiles": "[H][H]", "spin": "singlet"}], "run_times": ["search over shapes, conformers and spins, with the learned potential OrbMol-v2, 4 runs (2 to 8 atoms): 10 to 36 s each on 4 vCPUs (AMD EPYC).", "PBE0-D3(BJ) relaxations and vibrations, in the DFT code, 4 runs (2 to 8 atoms): 3 to 392 s each on 4 vCPUs (AMD EPYC).", "single points in four functionals, with PBE0's charges and bond orders, in the DFT code, 7 runs (2 to 10 atoms): 7 to 100 s each on 4 vCPUs (AMD EPYC).", "PBE0 single points without and with spin–orbit coupling, in the DFT code, 7 runs (2 to 10 atoms): 3 to 10 s each on 4 vCPUs (AMD EPYC).", "CCSD(T) in a triple-zeta basis, and MP2 in a quadruple-zeta one, in the DFT code, 3 runs (6 to 8 atoms): 12 to 22 s each on 8 vCPUs (AMD EPYC).", "CCSD(T) in a triple-zeta basis, and MP2 in a quadruple-zeta one, in the DFT code, 3 runs (2 to 4 atoms): 3 to 4 s each on 4 vCPUs (AMD EPYC).", "search for the saddle point, with the learned potential OrbMol-v2 (10 atoms): 83 s on 4 vCPUs (AMD EPYC).", "PBE0-D3(BJ) saddle search and vibrations, in the DFT code (10 atoms): 872 s on 4 vCPUs (AMD EPYC).", "ωB97M-V saddle search, relaxations and vibrations, in the DFT code (10 atoms): 735 s on 8 vCPUs (AMD EPYC).", "CCSD(T) in a triple-zeta basis, and MP2 in a quadruple-zeta one, in the DFT code (10 atoms): 26 s on 16 vCPUs (AMD EPYC)."]}